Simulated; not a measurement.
{"formula": "Fe5P6TeO24", "space_group": "P1", "property": "refractive index and optical absorption", "method": {"name": "r²SCAN+U by independent particles, moved to HSE06's gap, without excitons, local fields, phonons or spin–orbit coupling", "program": "dft", "known_error": "We have no test on magnets, and in our tests on 54 other crystals with direct gaps over 1.2 eV, it missed the refractive index measured below the gap by 3% on average."}, "notes": ["HSE06 can hold up moments and open a false gap in a compound that is really a metal, as many with one d electron or a mixed valence are.", "The onsets share the error of HSE06's gap. In our tests on 44 magnetic insulators of 3d metals, HSE06 missed the measured gap, mostly an edge of absorption, by 0.7 eV on average, and was usually too wide.", "The remaining notes are on the crystal's structure and ground state.", "In our tests on oxides, the gap in r²SCAN with a U missed measured ones by 0.5 eV on average, and was about as often too wide as too narrow.", "r²SCAN+U can choose the wrong magnetic order, or give one to a crystal that really has none.", "With a U, an order of the d orbitals can distort a crystal far more than it really does."], "caution": "Some of these results are doubtful; see the notes after them.", "structure": {"cell": {"a": 8.462, "b": 8.513, "c": 8.528, "alpha": 60.98, "beta": 61.19, "gamma": 61.21}, "sites": [["Fe", "1a", 0, 0, 0], ["Fe", "1a", 0.1384, 0.1408, 0.1424], ["Fe", "1a", 0.3497, 0.3486, 0.351], ["Fe", "1a", 0.4951, 0.4947, 0.4972], ["Fe", "1a", 0.6402, 0.6417, 0.6433], ["P", "1a", 0.0507, 0.4445, 0.7428], ["P", "1a", 0.2486, 0.9487, 0.5387], ["P", "1a", 0.4425, 0.7415, 0.0519], ["P", "1a", 0.5354, 0.249, 0.9502], ["P", "1a", 0.7421, 0.0494, 0.4436], ["P", "1a", 0.946, 0.5352, 0.2512], ["Te", "1a", 0.8489, 0.8494, 0.852], ["O", "1a", 0.0354, 0.5969, 0.8068], ["O", "1a", 0.047, 0.2571, 0.9091], ["O", "1a", 0.0786, 0.9389, 0.7399], ["O", "1a", 0.1046, 0.5002, 0.3103], ["O", "1a", 0.1808, 0.9874, 0.385], ["O", "1a", 0.248, 0.4213, 0.5905], ["O", "1a", 0.2529, 0.9059, 0.0512], ["O", "1a", 0.3053, 0.107, 0.5074], ["O", "1a", 0.3828, 0.1803, 0.9856], ["O", "1a", 0.4003, 0.752, 0.5685], ["O", "1a", 0.4203, 0.586, 0.2455], ["O", "1a", 0.5014, 0.3041, 0.1099], ["O", "1a", 0.5106, 0.6765, 0.8879], ["O", "1a", 0.5625, 0.4038, 0.7557], ["O", "1a", 0.5888, 0.245, 0.4204], ["O", "1a", 0.5929, 0.8074, 0.0399], ["O", "1a", 0.6753, 0.8874, 0.5049], ["O", "1a", 0.7382, 0.0806, 0.9397], ["O", "1a", 0.7484, 0.562, 0.4037], ["O", "1a", 0.8061, 0.0317, 0.5976], ["O", "1a", 0.8894, 0.5098, 0.6729], ["O", "1a", 0.9084, 0.0504, 0.2562], ["O", "1a", 0.9374, 0.7372, 0.0828], ["O", "1a", 0.9831, 0.3844, 0.1812]], "relaxed_in": "r²SCAN+U (U = 2.5 eV on Fe)", "starting_structure": "a calculated one from the Materials Project"}, "values": {"refractive_index_at_long_wavelengths": 1.95, "electronic_permittivity": 3.81, "refractive_index_at_589_nm": 2.15, "refractive_index_at_589_nm_by_polarisation": {"at 32° from c": 2.03, "at 48° from a": 2.19, "at 59° from b": 2.23}, "birefringence_at_long_wavelengths": 0.09, "birefringence_at_589_nm": 0.198, "abbe_number": null, "onset_of_direct_absorption_at_1_per_μm_eV": 0.99, "onset_above_band_gap_eV": 0.41, "onset_of_direct_absorption_at_10_per_μm_eV": 2.59, "direct_absorption_at_589_nm_per_μm": 2.0, "efficiency_of_an_ideal_solar_cell_0.5_μm_thick_by_direct_absorption_percent": 7.7}, "ground_state": {"method": "r²SCAN+U", "program": "dft", "energy_above_hull_meV_per_atom": 62, "magnetic_order": "ferrimagnetic"}, "notes_on_the_results": {"notes": ["Every transition is moved up by 0.38 eV, which makes the least direct gap 0.59 eV, as in HSE06. That is also its band gap, to within 0.02 eV.", "The transition across r²SCAN+U's least direct gap, at Γ, is forbidden or nearly so: its Kane energy 2|p|²/m is under 0.01 eV. No transition at that point up to 3.0 eV higher has a mean Kane energy of 1 eV.", "Direct absorption that is under 1 per μm, but can still matter in a thick piece, begins at the least direct gap of 0.59 eV.", "Some polarisation reaches 1 per μm at 0.70 eV, but from 1.25 to 2.05 eV none does, and only at 2.12 eV do they all. The first polarisation lies at 58° from b and the last at 29° from c, 90° apart. In between, the strongest absorption falls back to 0.00 per μm, at 1.39 eV.", "Up to 8 eV, the mean ε₂, smoothed by 0.1 eV, has 6 peaks, of which the lowest in energy and the most prominent are 0.91 at 1.1 eV, 1.4 at 2.6 eV, 2.1 at 3.6 eV and 1.9 at 5.7 eV.", "Light of 589 nm lies above the direct gap, so the index there is the real part of a complex one, which we haven't tested and which can change fast with the wavelength. The mean index rises by 0.0712 from 656 to 486 nm, for an Abbe number of 16.2, which doesn't count, since the crystal absorbs at or near those wavelengths.", "Sunlight (AM1.5G) offers 63.3 mA/cm² above the band gap of 0.58 eV, of which a film 500 nm thick on a mirror, with no reflection at its front, absorbs 28.6. With only the radiative loss of a perfect absorber with that gap, a film's efficiency would be 7.7%. That is as uncertain as the absorption near the edge.", "The shift exceeds the gap that it corrects, so the strength of the absorption near the edge is uncertain. Where that absorption is strong, the index is uncertain too, even at long wavelengths. In a magnet one shift for all transitions is crude, and those within an ion's own shell, which colour many such crystals, are missing. If p, d or f levels of Te form a band edge, spin–orbit coupling mixes them, which can brighten a weak or forbidden transition, though not one that parity forbids, and can shrink the spread between polarisations.", "A weaker band lies below the main absorption, and the onset at 1 per μm may be either's.", "The remaining notes are on the crystal's structure and ground state.", "The crystal's structure is within 0.1 Å of space group R3.", "The crystal's relaxation began in space group R3 with 36 atoms in the primitive cell, and didn't keep that symmetry.", "The ground state's band edges weren't searched for again with spin–orbit coupling, so its gap with that may be too wide."]}, "run_times": {"this_property": ["HSE06 single point with band energies, 3 runs (36 atoms, 3×3×3 k-mesh, bands at 7 k-points, spin-polarised): 2.4 to 2.9 min each on 32 vCPUs (AMD EPYC), summing to 8.0 min.", "PBEsol+U single point, 2 runs (36 atoms, 8 k-points, spin-polarised): 28 to 50 s each on 4 vCPUs (AMD EPYC).", "PBEsol+U search for the lowest filling of the orbitals (36 atoms, 8 k-points, spin-polarised, light settings): 4.0 min on 4 vCPUs (AMD EPYC).", "r²SCAN+U single point with independent-particle optics (36 atoms, 108 k-points, 262 bands, k·p interpolation between the k-points, spin-polarised): 6.3 min on 16 vCPUs (AMD EPYC).", "r²SCAN+U single point with independent-particle optics (36 atoms, 108 k-points, 1 k-point for the optics, 66 empty bands, spin-polarised): 11 min on 16 vCPUs (AMD EPYC).", "Together these used 9.2 vCPU-hours."]}}